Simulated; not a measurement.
{"formula": "Mg8Pd2Cu", "space_group": "C2/m", "property": "Bader charges", "method": {"name": "r²SCAN, with Bader's analysis of the density", "program": "our DFT code", "known_error": "In our tests on over 100 crystals, our DFT code's and VASP's mean charges of an element differed by 0.01 e in the median, and by about 0.3 e at most, in perchlorates, where our DFT code's match a calculation with all the electrons."}, "notes": ["A Bader charge is not an oxidation state: in a salt it's usually smaller, and in an alloy it also counts how the atoms share the space.", "Our own script averages the atoms' charges, and gives any maximum of the density on a bond between two like atoms of a non-metal or metalloid to those atoms.", "Electrons between the atoms, as in an electride, count as an atom's unless the density has a maximum there."], "values": {"mean_charges_e": {"Mg": 1.41, "Pd": -3.91, "Cu": -3.45}, "mean_basin_volumes_Å3": {"Mg": 7.8, "Pd": 48.7, "Cu": 45.2}}, "structure": {"cell": {"a": 15.199, "b": 4.543, "c": 6.362, "beta": 110.93}, "sites": [["Mg", "4i", 0.1041, 0, 0.4423], ["Mg", "4i", 0.1647, 0, 0.938], ["Mg", "4i", 0.3097, 0, 0.7294], ["Mg", "4i", 0.4774, 0, 0.2294], ["Pd", "4i", 0.317, 0, 0.3168], ["Cu", "2a", 0, 0, 0]], "relaxed_in": "r²SCAN", "starting_structure": "a calculated one from the Alexandria database"}, "ground_state": {"method": "r²SCAN", "program": "our DFT code", "energy_above_hull_meV_per_atom": 42, "magnetic_order": "none"}, "run_times": {"this_property": ["Our DFT code, r²SCAN single point with Bader charges (11 atoms, 480 k-points): 18 s on 16 vCPUs (AMD EPYC)."]}}